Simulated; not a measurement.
{"formula": "Rh3AuGe4", "space_group": "Pm", "property": "optical response and colour of a metal", "method": {"name": "r²SCAN", "program": "dft", "known_error": "In our tests on 21 metals, its reflectance near 633 nm missed the measured one by 4 percentage points in the median, but by 19 to 28 in copper, TiN and AuAl₂, and in an earlier test by 38 in VN."}, "notes": ["The spectrum is that of independent particles, without local fields or spin–orbit coupling. The free electrons' damping isn't calculated, but taken as 0.1 eV. The transitions between bands are smeared by 0.1 eV, and their lifetimes, which would smooth peaks and dips, are left out.", "A reflectance is a flat surface's at normal incidence, and the colour is that of its mirror reflection in daylight. They and ε are means over polarisations. The film is free-standing and has that mean ε, and the sunlight is AM1.5G. The sphere is far smaller than the wavelength, and a value for a range is a mean over photon energy.", "The lowest plasmon is taken as the first energy at which ε₁ rises through zero with an ε₂ under 2, or under 5 if that zero is sharp. The strongest peak of energy loss can lie far higher. Over 8 eV ε₁ often grazes zero, so the plasmon can be many eV wide, and another zero could have counted. Its energy hasn't been tested against measurement."], "structure": {"cell": {"a": 5.579, "b": 3.615, "c": 6.294, "beta": 90.6}, "sites": [["Rh", "1a", 0, 0, 0], ["Rh", "1a", 0.4971, 0, 0.9057], ["Rh", "1b", 0.4998, 0.5, 0.5117], ["Au", "1b", 0.0048, 0.5, 0.397], ["Ge", "1a", 0.3341, 0, 0.2771], ["Ge", "1a", 0.7974, 0, 0.6366], ["Ge", "1b", 0.2018, 0.5, 0.8005], ["Ge", "1b", 0.6847, 0.5, 0.1142]], "relaxed_in": "r²SCAN", "starting_structure": "a guess, made by putting other elements into another crystal's structure, and relaxing or resizing it with learned potentials"}, "values": {"unscreened_plasma_energy_of_free_electrons_eV": 3.63, "least_unscreened_plasma_energy_over_polarisations_eV": 2.63, "polarisation_of_plasmon_and_onset": "in the direction in which the crystal conducts best", "lowest_plasmon_eV": 18.96, "interband_onset_eV": null, "reflectance_percent": {"450 nm": 51, "550 nm": 53, "633 nm": 52, "650 nm": 51}, "permittivity_at_633_nm": {"ε1": 12, "ε2": 23}, "interband_ε2": {"0.5 eV": 12, "0.75 eV": 15, "1 eV": 23, "1.25 eV": 23, "1.5 eV": 24, "2 eV": 23, "3 eV": 16, "5 eV": 12}, "colour_CIELAB": {"L*": 78, "a*": -1, "b*": 2, "C*": 2}, "sunlight_absorbed_by_an_opaque_piece_percent": 48, "daylight_through_a_10_nm_film_percent": 20, "width_of_hyperbolic_range_eV": 0.0, "absorption_of_a_small_sphere_in_water_um2_per_um3": {"400 to 700 nm": 11, "700 to 1350 nm": 3.8}, "mean_interband_ε2_from_800_to_2500_nm": 20}, "ground_state": {"method": "r²SCAN", "program": "dft", "energy_above_hull_meV_per_atom": 0, "magnetic_order": "none"}, "notes_on_the_results": {"notes": ["The free electrons' plasma energy is 3.63 eV (5.0 along b, 2.7 nearly perpendicular to the ab plane and 2.6 at 9° from a). The plasmon is given for light polarised in the direction in which the crystal conducts best. That polarisation's ε₁ first rises through zero at 0.79 eV, but with an ε₂ of 19 that is too damped to count as a plasmon. The lowest zero that is sharp, or has little loss, is the plasmon at 18.96 eV.", "Up to 8 eV, the mean ε₂ of the transitions between bands has local peaks of 25 at 1.4 eV and 23 at 2.1 eV. For light polarised in the direction in which the crystal conducts best, the ε₂ of the transitions between bands is already over 1 at 0.3 eV, the lowest energy that is looked at, so no onset is given. A clear window, in which it stays under 1 just above the plasmon, is looked for only where the plasmon lies under 5 eV.", "At 633 nm, depending on the polarisation, the reflectance runs from 47 to 55%, a contrast of 8 points.", "The absorption of a small sphere of it in water has no strong, clear peak between 0.5 and 5 eV, but rises to 44 μm² per μm³ by 5 eV. The sphere's plasmon needs ε₁ near −3.5 and a small ε₂.", "From 2.20 eV to 3.76 eV, ε₁ is negative for one polarisation and positive for another, and that is the widest of several such stretches. But to count as hyperbolic it has to be larger in size than ε₂ in both, and no such range is 0.05 eV wide. Within that stretch it comes nearest at 2.52 eV, where ε is −2.1 + 19i along b and 14 + 20i along a."]}, "run_times": {"this_property": ["r²SCAN single point with independent-particle optics (8 atoms, 480 k-points, 240-point k-mesh for the optics, 118 bands, k·p interpolation between the k-points): 2.1 min on 4 vCPUs (AMD EPYC)."]}}